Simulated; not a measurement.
{"formula": "Cs2NaVF6", "space_group": "C2/m", "property": "relaxed structure and formation energy", "method": {"name": "r²SCAN+U (U = 1 eV on V)", "program": "dft", "known_error": "On oxides and halides with a U in our tests, it missed measured formation enthalpies by 0.03 eV per atom and volumes by 1% on average. Its competing phases and elements may have used any of our builds. Put on one zero, their energies agreed within 0.13 meV per atom in nine of ten, but about one magnetic run in fifty ended in another state."}, "notes": ["A learned potential took the relaxation's first steps, and DFT finished it. No distortion of lower symmetry was looked for, except any that an order of spins or orbitals brings, so the crystal may be unstable against one.", "The hull is built from a list of measured and predicted phases of these elements, in the same method. Most of those were relaxed by a learned potential and then loosely by DFT, which in a few left the potential's cell as it was.", "The energies of the metals with a U, and of O₂, F₂ and Cl₂, each have a shift that is fitted to measured formation enthalpies.", "In our tests on fluorides of Cr and Co, the method favoured the metal's higher valence by about 0.2 eV per metal atom, which bears on the energy above the hull.", "A label such as Cs1 counts that element's sites, in the structure's order.", "The formation energy is relative to bcc Cs, bcc Na, V's fitted energy and F₂'s fitted energy.", "Our list of phases has no other structure of this formula, so none was compared.", "In our tests on five chlorides and bromides, the gap in r²SCAN with a U was up to 1.5 eV too narrow. We have tested no fluoride, whose gap may be several eV too narrow.", "r²SCAN+U can choose the wrong magnetic order, or give one to a crystal that really has none.", "With a U, an order of the d orbitals can distort a crystal far more than it really does."], "caution": "Some of these results are doubtful; see the notes after them.", "values": {"formation_energy_eV_per_atom": -3.183, "energy_above_hull_meV_per_atom": 0, "band_gap_eV": 1.81, "gap_is_direct": false, "least_direct_gap_eV": 1.83, "density_g_per_cm3": 4.38, "volume_Å3_per_atom": 17.21, "magnetic_order": "ferromagnetic", "kind_of_order_is_decided_in_this_method": false, "net_moment_μB_per_formula_unit": 2.0, "dimensions_of_bonding": 3, "is_polar": false, "nearest_neighbours_Å": {"V–F": 1.94, "Na–F": 2.25, "Cs–F": 3.11}, "neighbours": {"Cs1": "12 F at 3.13 to 3.21 Å [CsF₁₂ anticuboctahedron]", "Cs2": "12 F at 3.11 to 3.36 Å [CsF₁₂ cuboctahedron]", "Na": "6 F (3 at 2.25, 1 at 2.34 and 2 at 2.35 Å) [NaF₆ octahedron, angles 70 to 101°]", "V1 and V2": "6 F at 1.94 to 1.96 Å [VF₆ octahedron]", "F1, F2, F3 and F4": "1 V at 1.94 to 1.96 Å, 1 Na at 2.25 to 2.35 Å and 4 Cs at 3.11 to 3.36 Å"}, "shortest_distances_of_other_pairs_Å": {"Na–V": 2.94, "Cs–Na": 3.66, "Cs–V": 3.8}, "lowest_mixture_of_other_formulas": [{"formula": "Cs2VF5", "space_group": "P4/mmm", "share_of_atoms": 0.8, "formation_energy_eV_per_atom": -3.203, "structure_is_by_analogy": true}, {"formula": "NaF", "space_group": "Fm-3m", "share_of_atoms": 0.2, "formation_energy_eV_per_atom": -2.962, "structure_is_from": "the Materials Project"}], "energy_above_that_mixture_meV_per_atom": -28}, "structure": {"cell": {"a": 10.87, "b": 6.248, "c": 10.774, "beta": 109.82}, "sites": [["Cs", "4i", 0.1268, 0, 0.3827], ["Cs", "4i", 0.2837, 0, 0.8468], ["Na", "4i", 0.4034, 0, 0.2103], ["V", "2a", 0, 0, 0], ["V", "2d", 0, 0.5, 0.5], ["F", "4i", 0.1848, 0, 0.1107], ["F", "4i", 0.3954, 0, 0.6167], ["F", "8j", 0.0386, 0.223, 0.891], ["F", "8j", 0.1102, 0.2852, 0.6156]], "relaxed_in": "r²SCAN+U (U = 1 eV on V)", "before_relaxation": {"source": "a calculated one from the Materials Project", "space_group": "R-3m", "cell": {"a": 6.374, "c": 31.299}, "sites": [["Cs", "6c", 0, 0, 0.128], ["Cs", "6c", 0, 0, 0.2824], ["Na", "6c", 0, 0, 0.4029], ["V", "3a", 0, 0, 0], ["V", "3b", 0, 0, 0.5], ["F", "18h", 0.1429, 0.8571, 0.4614], ["F", "18h", 0.1488, 0.8512, 0.0362]]}}, "notes_on_the_results": {"notes": ["The lowest orders that were compared lie within 1 meV per magnetic atom of each other, so in this method the crystal would order only below about 10 K, if at all, unless other pairs of spins couple more strongly.", "The crystal's structure is within 0.1 Å of space group R-3m.", "The crystal's relaxation began in space group R-3m with 20 atoms in the primitive cell, and didn't keep that symmetry.", "Through its 6 F, Na shares a face with 1 V, and corners with 3 V. Through its 6 F, V1 shares corners with 6 Na. Through its 6 F, V2 shares faces with 2 Na. That count leaves out Cs.", "The magnetic order is undecided, since the lowest states are too close to rank with confidence.", "Occupations of the d shells' natural orbitals, out of 1 for each spin, with U = 1 eV on V: V1, majority 0.99 × 2, 0.20 × 2, 0.11 and minority 0.18 × 2, 0.09, 0.07 × 2; V2, majority 0.99 × 2, 0.21, 0.20, 0.12 and minority 0.18 × 2, 0.09, 0.08, 0.07.", "The electrons with a U may settle in several states, and this is the lowest that a search found in this cell. The orbitals with a U have less symmetry than the starting structure, and the atoms were free to follow.", "The band gap is indirect, from the zone-boundary point k = (0.5, 0.5, −0.5) to Γ. Both edges of the gap belong to the majority spin. The least direct gap within one spin lies at the zone-boundary point k = (0.5, 0.5, −0.5). Here k is in the reciprocal axes of the conventional cell."]}, "run_times": {"relaxation_and_ground_state": ["r²SCAN+U single point (20 atoms, 32 k-points, spin-polarised): 56 s on 4 vCPUs (AMD EPYC).", "r²SCAN+U search for the lowest filling of the orbitals, 3 runs (20 atoms, spin-polarised, light settings): from 20 s to 7.5 min (both of those: 15 k-points) on 4 vCPUs (AMD EPYC), summing to 13 min.", "r²SCAN+U single point, 14 runs (20 atoms): from 14 s (30 k-points, light settings) to 40 s (32 k-points, spin-polarised) on 4 vCPUs (AMD EPYC), summing to 6.0 min.", "r²SCAN+U single point, 7 runs (40 atoms, spin-polarised, light settings): from 14 s (15 k-points) to 20 s (18 k-points) on 16 vCPUs (AMD EPYC), summing to 2.0 min.", "r²SCAN+U relaxation, 8 runs (spin-polarised): from 16 s (20 atoms, 32 k-points, 5 steps) to 2.0 min (40 atoms, 72 k-points, 2 steps) on 16 vCPUs, summing to 7.8 min.", "r²SCAN+U single point with band energies, 2 runs (20 atoms, 144 k-points, spin-polarised): 32 s (bands at 77 k-points) and 74 s (bands at 28 k-points) on 16 vCPUs.", "Together these used 4.4 vCPU-hours."]}}